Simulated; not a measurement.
{"title": "F₂ breaking the Ge–Ge back bond of (*Ge)₂(*GeF)GeF, on Ge(100)-(2×1), with one F on each dimer atom", "sort": "cleavage of a back bond", "process": "chemical etching, by neutral molecules or atoms in a vacuum, with no ions, light or solvent", "equation": "(*Ge)₂(*GeF)GeF + F₂(g) → (*Ge)(*GeF)GeF₂ + *GeF", "notation": "A star marks an atom that is bound to the rest of the solid, a dot a dangling bond, and (g) one molecule or atom in the gas.", "surface": "Ge(100)-(2×1), with one F on each dimer atom. It was made from the H-ended face, with F in place of each H.", "molecules": ["F₂, fluorine"], "series": [{"series": "A molecule breaks one of a surface atom's bonds (the proton's relay: none; the surface: Ge(100)-(2×1), with one F on each dimer atom; the site: 1; the bond: to *Ge (a back bond); the atom's end groups: F; the atom's bonds to the solid: 3)", "what_changes": "the etchant", "here": "F₂"}, {"series": "A molecule breaks one of a surface atom's bonds (the etchant: F₂; the proton's relay: none; the surface: Ge(100)-(2×1), with one F on each dimer atom; the site: 1; the atom's end groups: F; the atom's bonds to the solid: 3; the kind of bond: one to the solid)", "what_changes": "the bond", "here": "to *Ge (a back bond)"}, {"series": "A molecule breaks one of a surface atom's bonds (the etchant: F₂; the proton's relay: none; the atom's end groups: F; the atom's bonds to the solid: 3; the kind of bond: one to the solid)", "what_changes": "the surface and its site, and where an atom has unlike bonds the one that breaks", "here": "Ge(100)-(2×1), with one F on each dimer atom; site 1; (*Ge)₂(*GeF)GeF; bond to *Ge (a back bond)"}, {"series": "A molecule breaks one of a surface atom's bonds (the etchant: F₂; the proton's relay: none; the surface: Ge(100)-(2×1), with one F on each dimer atom; the site: 1; the atom's end groups at first: F; the kind of bond: one to the solid; the earlier steps' gas: F₂)", "what_changes": "the number of earlier steps on that atom, and where an atom has unlike bonds the one that breaks", "here": "0, (*Ge)₂(*GeF)GeF, bond to *Ge (a back bond)"}, {"series": "A molecule breaks one of a surface atom's bonds (the etchant: X₂; the proton's relay: none; the surface: Ge(100)-(2×1), with one X on each dimer atom; the site: 1; the bond: to *Ge (a back bond); the atom's end groups: X; the atom's bonds to the solid: 3)", "what_changes": "the halogen X", "here": "F"}], "method": {"slab": "The slab was cut from the bulk crystal, with 7 atomic layers and an H-capped back. The lowest 2 layers and their H are held. For this record DFT relaxed all but the 32 held atoms of the slab's 80 (Ge₅₆H₁₆F₈), in a periodic cell of 11.31 by 11.31 Å at 90° (1.28 nm²) that is 27.5 Å high. The cell's sides and the held atoms' places were set beforehand, with our DFT code, another plane-wave PAW code.", "dft": "Plane-wave PAW DFT in VASP 6.6.1, with a cutoff of 500 eV, a 2×2 mesh of k-points shifted from Γ by 0.5 and 0.5 of a step, Gaussian smearing of 0.01 eV and a dipole correction. Each gas is one molecule in a box, at the same cutoff. The PAW datasets are VASP's F_GW_new, Ge_GW, Ge_d and H_GW, whose projectors are applied in real space on slabs. Of an element's two, the one with the d shell as valence is for its atoms in the bonds that the search named, those that leave, those bound to N, O or F before the step, and a gas's. Structures were converged on r²SCAN+rVV10's own forces, to 0.045 eV/Å unless a doubt says otherwise, by our optimiser, in which a learned potential only chooses the next point. Each energy is then a single point from a fresh start, with its total moment held at a whole number. Where a closed shell on a slab had orbitals that polarise easily, or a narrow gap, a start with opposed moments was tried too, and a triplet if that won, if the gap was narrow or, in r²SCAN+rVV10, if one atom had filled and empty levels close together. A molecule with a small gap was tried at other total moments. Other methods began from r²SCAN+rVV10's moments, and on a slab kept an open shell's total. The lowest state is given, and that search can miss a lower one. The values in HSE06-D3(BJ), rev-vdW-DF2 and RPBE are such single points on r²SCAN+rVV10's structures, and not those methods' own minima or saddles. RPBE has no dispersion term, so can put a state that dispersion binds, as it does a large adsorbed molecule, far too high. Short launches in RPBE start each run, seed its spins, and print the charges of r²SCAN+rVV10's orbitals, which they then hold still. Their energies and forces, of which VASP can warn, aren't used. HSE06's exact exchange is on VASP's coarser grid (PRECFOCK = Fast), which by an estimate puts about 1% of such cases off by 0.02 to 0.05 eV, or over 10% of a small value.", "search": "Paths were searched with the potential PET-MAD (PET-MAD-S 1.6, learned from r²SCAN without spin), with D3(BJ) added. From 2 choices of reacting atoms it relaxed 80 poses with the bonds half made, tried to climb from 16 of them to saddles, and drove the bonds from 26 other starts, and found 1 path. One of the lowest paths was then tried in DFT. A path, or another reaction altogether, may exist. Beside those counts, a second search from 40 new starts, with another learned potential, offered DFT no further path. Paths that begin after some other reaction were refused. That was so for 21 of the first search's tries, so another reaction may come first. Products with no other broken bond were also sought from every side of the bond. In a further try DFT led the etchant to the bond along 1 open line, which PET-MAD had helped to choose. On a line, one of the etchant's atoms was held near points 0.2 Å apart while the rest relaxed roughly, and was then let go. Saddles were sought freely from the humps of any line that ended as asked. Of 1 start, none gave the step's new bonds with no other change, and 1 took the etchant to another atom or bond.", "zero_point_terms": "They are harmonic, from the vibrations of 10 atoms at and around the reacting bonds, with all the others held. DFT's are from central differences of 0.03 Å, which soften the turning of an X–H, so that a free H₂'s or HF's reads up to about 200i cm⁻¹. "}, "known_errors": ["Where 17 saddles from the same search were set against experiments, mostly for small molecules on silicon and metals, r²SCAN+rVV10's energy from the gas was off by 0.38 eV on average (70% of their mean size), and too low in 16. Against seven measured activation energies of eliminations from silanes, halodisilanes and germanes in the gas, r²SCAN+rVV10 with zero-point terms was off by 0.18 eV on average (8%), and missed our mark on the changes between like reactions (0.28 eV off, or about 100% of their mean size). On those molecules ωB97M-V (7%) and CCSD(T) (5%) met our marks. The highest step of one atom's removal didn't predict the measured activation energies of eight whole etches of Si and SiO₂, and missed our mark. Three of those, all by halogens or their atoms, had a stage for which no path to a stable product was found, and the other five were off by 0.8 eV on average (about 80%). These checks, and any counts of repeated searches, are from calculations in our DFT code, another code. The quickest 26 of 28 steps that were searched afresh in both codes had the same sort of outcome, though in one a search found only a part of the path. Their r²SCAN+rVV10 barriers and other energies differed by a mean 0.018 eV (under 2%), and by at most 0.05 eV but for two reaction energies (0.13 and 0.28 eV), whose searches probably found different products. The other 2 weren't compared.", "In a random 44 steps with a whole barrier, a harder search from another seed moved that by a mean 0.04 eV (3%), and lowered no highest saddle by over 0.05 eV, but in two it found only a barrier 0.3 or 0.5 eV (5 or 48%) higher. Of eight with a partial or stray path, it lowered one by 1.05 eV (75% of those barriers' mean). Of 11 with no barrier, it gave a saddle in one. ", "Energies are electronic ones, extrapolated to no smearing, with no zero-point, thermal or entropy terms and no spin–orbit coupling. They hold for this slab and coverage, and the slab's size wasn't varied for this case."], "doubts": ["In this step both of the molecule's halves form new bonds. A step in which one atom is taken and the rest escapes as a radical wasn't searched, and may be easier."], "reacting_bonds": {"mechanism_searched": "The reacting Ge atom gains F, and the Ge atom from which it parts gains F.", "where_the_product's_search_began": "directly", "bonds_to_form": ["Ge49–F81", "Ge42–F82"], "bonds_to_break": ["F81–F82", "Ge49–Ge42"]}, "outcome": "No path for this step was found, so the barrier is unknown. The search ended thus: “The etchant had already reacted where the path began.” The product is the lowest that a separate search with the potential found, relaxed by DFT.", "values": [{"quantity": "barrier", "definition": "No path was found.", "eV": null}, {"quantity": "adsorption energy", "definition": "The energy of the adsorbed complex less that of the reactants apart. It's negative where the gas binds, before it reacts. Only places near the reacting sites were searched.", "eV": {"r²SCAN+rVV10": -0.27, "HSE06-D3(BJ)": -0.04, "rev-vdW-DF2": -0.19, "RPBE": 0.18}, "agreement": "The slab's 3 methods with dispersion agree on the sign, and span 0.23 eV, or 85% of r²SCAN+rVV10's value. RPBE, without dispersion, has the opposite sign to r²SCAN+rVV10.", "zero_point_term_to_add_eV": {"r²SCAN+rVV10": 0.03}}, {"quantity": "reaction energy", "definition": "The energy of the surface after the step less that of the reactants apart. It's negative where the step releases energy.", "eV": {"r²SCAN+rVV10": -5.81, "HSE06-D3(BJ)": -5.47, "rev-vdW-DF2": -5.49, "RPBE": -4.91}, "agreement": "The slab's 3 methods with dispersion agree on the sign, and span 0.34 eV, or 6% of r²SCAN+rVV10's value. RPBE, without dispersion, has the same sign as r²SCAN+rVV10.", "zero_point_term_to_add_eV": {"r²SCAN+rVV10": 0.05}}], "states": {"about": "All of these are r²SCAN+rVV10's, unless a key names another method. An atom's number is its place in the cell, and a bonded neighbour is any atom within about 1.3 times the sum of the covalent radii, which at a saddle can be a mere contact. Energies count from the surface before the step, with any arriving gas far away. A slab's gap and edges are those of the whole thin slab at its k-points, surface states and underside included, so they aren't the material's own. Those points omit Γ, so they can overstate even the slab's gap, and serve only to compare states. Where a molecule has no bound empty level, its LUMO is a state of its box. The dipole is the whole cell's, and is positive where its positive end is on top. Bader's charges are left out where their basins were doubtful, and on a slab with covalent bonds between like atoms, where their signs can mislead. Hirshfeld's are on another scale, and are usually several times smaller. ", "in_order": [{"state": "the surface before the step", "is": "a minimum", "lengths_Å": {"Ge49–Ge42": 2.44}, "bonded_neighbours_Å": {"Ge42": "Ge49 2.44, Ge50 2.44, Ge34 2.46, Ge37 2.46", "Ge49": "F73 1.74, Ge41 2.44, Ge42 2.44, Ge52 2.52"}, "hirshfeld_charges_e": {"Ge42": 0.0, "Ge49": 0.21}, "gap_eV": {"r²SCAN+rVV10": 1.36, "HSE06-D3(BJ)": 1.75}, "band_edges_from_the_vacuum_eV": {"r²SCAN+rVV10": {"highest_filled": -7.3, "lowest_empty": -5.94}, "HSE06-D3(BJ)": {"highest_filled": -7.6, "lowest_empty": -5.85}}, "dipole_e_Å": -1.77}, {"state": "the arriving gas", "is": "a molecule of F₂", "lengths_Å": {"F81–F82": 1.4}, "bonded_neighbours_Å": {"F81": "F82 1.40", "F82": "F81 1.40"}, "hirshfeld_charges_e": {"F81": 0.0, "F82": 0.0}, "homo_lumo_gap_eV": {"r²SCAN+rVV10": 4.66, "HSE06-D3(BJ)": 7.13}}, {"state": "the adsorbed complex", "is": "a minimum off the path, the lowest that was found with the gas whole, which may lie at another site", "energy_eV": -0.27, "lengths_Å": {"F81–F82": 1.42, "F82–F77": 2.36, "F81–F73": 2.36}, "bonded_neighbours_Å": {"F73": "Ge49 1.75", "F77": "Ge53 1.75", "F81": "F82 1.42", "F82": "F81 1.42"}, "hirshfeld_charges_e": {"F73": -0.21, "F77": -0.21, "F81": 0.02, "F82": 0.02}, "gap_eV": {"r²SCAN+rVV10": 1.1, "HSE06-D3(BJ)": 1.75}, "dipole_e_Å": -1.76}, {"state": "the surface after the step", "is": "a minimum", "energy_eV": -5.81, "lengths_Å": {"Ge49–F81": 1.72, "Ge42–F82": 1.8, "F81–F82": 2.6, "Ge49–Ge42": 3.85}, "bonded_neighbours_Å": {"Ge42": "F82 1.80, Ge34 2.43, Ge50 2.44, Ge37 2.45", "Ge49": "F81 1.72, F73 1.79, Ge41 2.49, Ge52 2.50", "F81": "Ge49 1.72", "F82": "Ge42 1.80"}, "hirshfeld_charges_e": {"Ge42": 0.16, "Ge49": 0.37, "F81": -0.21, "F82": -0.19}, "gap_eV": {"r²SCAN+rVV10": 1.4, "HSE06-D3(BJ)": 1.79}, "band_edges_from_the_vacuum_eV": {"r²SCAN+rVV10": {"highest_filled": -7.47, "lowest_empty": -6.07}, "HSE06-D3(BJ)": {"highest_filled": -7.78, "lowest_empty": -5.99}}, "dipole_e_Å": -1.87}]}, "structures": {"about": "Positions in Å of the reacting groups and the atoms that hold them, with the vacuum along +z. The minima and saddles are r²SCAN+rVV10's. The slab is periodic in its plane, so two bonded atoms may be printed a cell apart.", "the surface before the step": "Ge34 5.66 8.48 12.69; Ge37 8.49 5.66 12.49; Ge41 4.30 4.19 14.02; Ge42 7.12 7.02 14.02; Ge49 6.18 5.13 15.26; Ge50 9.01 7.96 15.26; Ge52 7.96 3.35 15.26; F73 5.74 5.57 16.88", "the surface after the step": "Ge34 5.64 8.59 12.59; Ge37 8.47 5.63 12.48; Ge41 4.29 4.11 14.18; Ge42 7.24 7.25 13.84; Ge49 5.98 4.31 15.99; Ge50 9.05 8.00 15.30; Ge52 8.12 3.19 15.35; F73 5.48 2.84 16.88; F81 5.95 5.43 17.29; F82 6.04 6.38 14.87"}, "run_times": ["r²SCAN+rVV10 relaxation in VASP, with the learned potential PET-MAD choosing the steps (80 atoms): 1,267 s on 16 vCPUs (AMD EPYC).", "r²SCAN+rVV10 single point in VASP, after a rough start in RPBE, 11 runs (80 to 82 atoms): 355 to 976 s each on 32 vCPUs (AMD EPYC, Intel Xeon).", "search for the step's paths with the learned potential PET-MAD and D3(BJ), 2 runs (82 atoms): 617 to 5,570 s each on 16 vCPUs (AMD EPYC, Intel Xeon).", "starts for a second search with the learned potential PET-MAD and D3(BJ), 2 runs (82 atoms): 183 to 398 s each on 8 vCPUs (AMD EPYC, Intel Xeon).", "searches for saddles and their ends with a learned potential, and not DFT, 2 runs (82 atoms): 96 to 141 s each on one shared H100.", "r²SCAN+rVV10 relaxation in VASP, with the learned potential PET-MAD choosing the steps, 7 runs (80 to 82 atoms): 648 to 1,985 s each on 32 vCPUs (AMD EPYC, Intel Xeon).", "r²SCAN+rVV10 relaxation of a molecule in VASP, with the learned potential PET-MAD choosing the steps (2 atoms): 123 s on 8 vCPUs (AMD EPYC).", "r²SCAN+rVV10 single point of a molecule in VASP, after a rough start in RPBE (2 atoms): 95 s on 8 vCPUs (AMD EPYC).", "r²SCAN+rVV10 search for saddles and their ends in VASP, with the learned potential PET-MAD choosing the steps, 2 runs (82 atoms): 32,007 to 40,850 s each on 32 vCPUs (AMD EPYC, Intel Xeon).", "search for the lowest product with the learned potential PET-MAD and D3(BJ) (82 atoms): 206 s on 16 vCPUs (AMD EPYC).", "rev-vdW-DF2 single point of a molecule in VASP, after a rough start in RPBE (2 atoms): 82 s on 8 vCPUs (AMD EPYC).", "RPBE single point of a molecule in VASP, after a rough start in RPBE (2 atoms): 48 s on 8 vCPUs (AMD EPYC).", "HSE06-D3(BJ) single point of a molecule in VASP, after a rough start in RPBE (2 atoms): 30 s on 8 vCPUs (AMD EPYC).", "rev-vdW-DF2 single point in VASP, after a rough start in RPBE, 6 runs (80 to 82 atoms): 229 to 7,451 s each on 16 vCPUs (AMD EPYC, Intel Xeon).", "RPBE single point in VASP, after a rough start in RPBE, 6 runs (80 to 82 atoms): 288 to 4,427 s each on 16 vCPUs (AMD EPYC, Intel Xeon).", "HSE06-D3(BJ) single point in VASP, after a rough start in RPBE, 6 runs (80 to 82 atoms): 1,551 to 2,578 s each on 32 vCPUs (AMD EPYC).", "r²SCAN+rVV10 force constants by finite differences in VASP, 6 runs (80 to 82 atoms): 6,086 to 10,782 s each on 32 vCPUs (AMD EPYC, Intel Xeon).", "r²SCAN+rVV10 force constants by finite differences in VASP (2 atoms): 323 s on 8 vCPUs (AMD EPYC).", "search for open lines to the bond with the learned potential PET-MAD and D3(BJ) (82 atoms): 393 s on 16 vCPUs (AMD EPYC).", "r²SCAN+rVV10 search for a direct attack in VASP, with the learned potential PET-MAD choosing the steps (82 atoms): 5,764 s on 32 vCPUs (AMD EPYC).", "search for an intact product with the learned potential PET-MAD and D3(BJ) (82 atoms): 235 s on 16 vCPUs (AMD EPYC)."]}